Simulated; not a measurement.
{"material": "amorphous La₂O₃", "defect": "Y in place of La", "method": "These results are calculated by density functional theory, in the hybrid HSE06 unless a key names another functional. The film is modelled by 6 periodic cells, with no surface, which were chosen from 9 for a low energy and a wide gap. First the learned potential PET-MAD-S 1.6 quenched them from the melt at about 400 K/ps, with springs to keep hot anions from pairing. r²SCAN then aged each by keeping whichever of over 100 local disturbances lowered it, and r²SCAN+rVV10 relaxed it to zero stress. Plain r²SCAN then relaxed its atoms once more. Each site is a random La atom of a cell. The film only relaxes about the defect, and isn't melted or annealed with it, so an impurity that was there during growth may be bonded otherwise. Our plane-wave PAW DFT code relaxed each charge at fixed volume and spin, first in r²SCAN (500 eV) from distorted starts and from the neighbouring charges' structures, and then in HSE06 (450 eV) from the best of those, at Γ. Spin–orbit coupling and zero-point motion are left out. Charged cells have Kumagai and Oba's correction, and vertical levels that of Gake et al., both in our own code, with the film's dielectric constants from perturbation theory in r²SCAN, at Γ in one to three of its cells.", "known_error": "In our tests, mostly on vacancies, H and main-group guests in oxides and nitrides, a site's thermodynamic level in HSE06 moved by 0.05 eV in VASP at the same structures (root mean square), by 0.2 in a cell four times as large, and by 0.2 with 60% more starts, which moved a mean of six sites by 0.1. Most hardly moved, and a few by 1 eV or more. Those starts moved HSE06's vertical levels by 0.4 eV, and formation energies in both HSE06 and r²SCAN by 0.2, apart from two sites in Si₃N₄. Where we compared them, HSE06's gaps of such cells lay from about 1.5 eV under measured ones (SiO₂ and AlN) to about 1 over (Nb₂O₅), so whether a level near an edge is in a real film's gap isn't settled.", "check_against_measurements": "In HSE06, eleven vertical levels in amorphous oxides were 0.9 eV from measured absorption, photoemission and detrapping energies (root mean square), which misses our bar of 0.6, though an absorption also has the attraction that these leave out. The error in a change was 1.2 eV, against 2.1 for predicting none. HSE06's thermodynamic levels in two silicate glasses failed against redox potentials in melts: under 80% of pairs were in order, and changes were worse than predicting none. A melt compensates each charge and these cells don't, and the errors follow the defect's charge, by about 1 eV for each unit.", "definitions": "A level is the Fermi level at which two relaxed charges are equal in energy, whatever barrier lies between them. A vertical level keeps the atoms of its first charge, and has no attraction between electron and hole. Each method's edges are its own highest filled and lowest empty levels of the same cell with nothing added. They can be tail states, and they and the film's own traps can lie on the miscoordinated atoms that a fast quench leaves. U is the level at which a charge gains an electron less that at which it loses one. It is given only at sites where every carrier is on or beside the defect, and the spin on the Y changes in both steps with no bond between anions made or broken, so its mean needn't be the difference of the mean levels. A carrier counts as spread if under about half of it lies in a sphere of 15 atoms' volume. So small a cell can't hold a shallow, hydrogen-like state. A state with no unpaired electron is spin-restricted. Each method has its own state of each charge, which is the lowest that it found, except that one with a spread carrier has to be 0.7 eV lower to count, and one with a carrier trapped elsewhere 0.5 eV. Charges that weren't tried can be lower, as the film itself can trap further carriers. A bond is any contact within 0.45 Å of the covalent radii's sum that no third atom bridges at over 80°. Formation energies have the Fermi level at the method's own valence edge, and exchange atoms with hcp Y and double hcp La. They leave out what the glass itself gained, where undoing the defect shows a gain. If the Y held all the change, its formal valence would be the charge plus 3. An atom's spin or share is that in its Voronoi cell.", "charges_tried": ["+1", "0", "−1"], "site": "2 of 6", "place_angstrom": [7.99, 1.18, 5.45], "bonds_of_the_La_that_was_there_in_r2scan": "O at 2.38, O at 2.39, O at 2.40, O at 2.41, O at 2.42, O at 2.64 Å", "the_host_cells_atoms_by_number_of_bonds_in_r2scan": {"La": {"5": 3, "6": 22, "7": 17}, "O": {"3": 2, "4": 45, "5": 16}}, "structure_before_relaxing_made_from_the_r2scan_host": {"lattice_angstrom": [[12.335, 0.01, 0.877], [-0.002, 11.913, -0.196], [0.878, -0.191, 12.396]], "positions_angstrom": {"La1": [11.72, 5.11, 2.46], "La2": [-0.55, 11.29, 6.89], "La3": [0.9, 1.71, 1.1], "La4": [11.91, 8.24, 10.0], "La5": [2.47, 1.95, 6.88], "La6": [9.35, 4.81, 5.57], "La7": [5.28, 7.83, 4.28], "La8": [2.35, 6.82, 10.93], "La9": [1.89, 8.21, 2.51], "La10": [5.73, 7.85, 12.79], "La11": [8.53, 6.84, 8.87], "La12": [2.26, 8.27, 6.53], "La13": [11.58, 1.24, 11.37], "La14": [8.39, 9.95, 6.96], "La15": [6.01, 4.24, 5.28], "La16": [12.45, 4.73, 8.74], "La17": [10.78, 10.87, 4.15], "La18": [6.68, 4.96, 1.93], "La19": [8.9, 7.6, 3.57], "La20": [12.09, 2.6, 5.4], "La21": [7.6, 1.67, 12.26], "La22": [9.28, 2.29, 2.24], "La23": [8.81, 10.61, 10.52], "La24": [4.78, 1.64, 3.23], "La25": [5.71, 0.94, 9.25], "La26": [4.99, 11.0, 5.89], "La27": [4.18, 5.23, 8.03], "La28": [11.47, 10.15, 0.89], "La29": [1.86, 11.37, 3.78], "La30": [7.36, 10.86, 2.18], "La31": [6.46, 4.61, 10.71], "La32": [4.02, 11.33, 0.02], "La33": [5.31, 8.68, 8.92], "La34": [8.42, 8.11, 0.33], "La35": [2.36, 10.85, 9.66], "La36": [3.16, 4.82, 1.18], "La37": [2.68, 2.66, 10.33], "La38": [10.42, 4.86, 11.69], "La39": [9.26, 2.66, 8.71], "La40": [11.43, 7.8, 6.16], "La41": [2.6, 4.99, 4.57], "O42": [13.7, 0.99, 9.83], "O43": [10.68, 9.62, 11.58], "O44": [9.04, 0.3, 3.48], "O45": [5.75, 0.48, 1.49], "O46": [4.12, 3.51, 6.28], "O47": [9.9, 0.02, 6.37], "O48": [3.83, 12.54, 10.68], "O49": [4.22, 10.81, 8.15], "O50": [10.41, 9.34, 8.23], "O51": [6.82, 8.51, 2.63], "O52": [7.16, 2.91, 3.63], "O53": [9.44, 6.22, 1.58], "O54": [1.07, 9.84, 7.94], "O55": [4.53, 5.93, 11.65], "O56": [6.68, -0.18, 10.95], "O57": [13.6, 3.72, 6.82], "O58": [6.92, 11.98, 7.09], "O59": [12.28, 0.83, 3.84], "O60": [8.77, 4.7, 9.81], "O61": [4.46, 9.42, 14.0], "O62": [2.85, 0.79, 2.04], "O63": [1.49, 7.08, 4.57], "O64": [8.97, 3.46, 13.06], "O65": [13.6, 8.9, 11.7], "O66": [9.36, 6.72, 6.78], "O67": [0.82, 0.82, 5.74], "O68": [2.44, 3.52, 12.39], "O69": [7.61, 9.08, 9.07], "O70": [3.99, 6.8, 2.36], "O71": [4.2, 6.32, 5.82], "O72": [7.81, 3.28, 6.62], "O73": [9.55, 9.46, 2.18], "O74": [2.21, 4.11, 8.59], "O75": [9.97, 7.04, 10.69], "O76": [10.15, 0.45, 9.63], "O77": [0.04, 12.14, -0.8], "O78": [4.74, 3.26, 9.47], "O79": [6.17, 6.3, 8.95], "O80": [8.75, 0.69, 0.34], "O81": [6.63, 6.41, 0.06], "O82": [4.5, 4.07, 3.35], "O83": [7.11, 6.02, 4.21], "O84": [11.06, 3.02, 0.91], "O85": [7.36, 2.37, 10.06], "O86": [0.24, 6.95, 7.19], "O87": [5.2, 3.7, 0.49], "O88": [6.73, 9.67, 0.01], "O89": [1.15, 6.62, 0.94], "O90": [3.41, 9.48, 4.81], "O91": [10.41, 3.51, 3.92], "O92": [3.61, 9.33, -1.38], "O93": [6.29, -0.03, 4.3], "O94": [11.18, 3.22, 10.17], "O95": [3.25, 7.37, 8.6], "O96": [12.62, 5.98, 11.01], "O97": [12.51, -1.95, 6.03], "O98": [9.59, 9.13, 5.15], "O99": [1.11, 3.88, 2.87], "O100": [6.24, 9.04, 6.2], "O101": [10.73, 3.74, 7.1], "O102": [12.7, 9.93, 2.89], "O103": [10.87, 6.38, 4.28], "O104": [3.54, 0.73, 5.07], "Y105": [7.99, 1.18, 5.45]}}, "gap_in_hse06_ev": 4.82, "gap_in_r2scan_ev": 3.8, "levels": [{"charges": "+1/0", "above_valence_edge_in_hse06_ev": 0.36, "below_conduction_edge_in_hse06_ev": 4.46, "above_valence_edge_in_r2scan_ev": -0.28, "notes_on_hse06": ["Here the spin changes on the atoms beside the Y, and hardly on the Y itself."]}, {"charges": "0/−1", "above_valence_edge_in_hse06_ev": 4.0, "below_conduction_edge_in_hse06_ev": 0.82, "above_valence_edge_in_r2scan_ev": 3.31, "notes_on_hse06": ["Here a carrier lies mainly on the film's atoms beyond the defect's first neighbours at charge −1, in a trap that the film has anyway or that the defect made."]}], "vertical_levels": [{"from_charge": "+1", "to_charge": "0", "above_valence_edge_in_hse06_ev": 2.2, "below_conduction_edge_in_hse06_ev": 2.62}], "states_in_hse06": [{"charge": "+1", "unpaired_electrons": 1, "carriers": "on or beside the defect", "lowest_of_the_charges_tried_at_fermi_levels": "below 0.36 eV", "formation_energy_in_r2scan_ev": -0.1, "correction_included_in_hse06_ev": -0.01, "bonds_of_the_added_Y": "O at 2.24, O at 2.25, O at 2.26, O at 2.28, O at 2.29, O at 2.34 Å", "atoms_with_most_spin": [{"atom": "O52", "spin": 0.53, "from_the_added_atom_angstrom": 2.3, "bonds": "Y at 2.34, La at 2.41, La at 2.68, La at 2.85 Å"}, {"atom": "O72", "spin": 0.48, "from_the_added_atom_angstrom": 2.3, "bonds": "Y at 2.29, La at 2.49, La at 2.49, La at 2.81 Å"}], "other_minima": [{"uncorrected_energy_over_this_in_hse06_ev": -0.4, "unpaired_electrons": 1, "carriers": "some trapped elsewhere in the film"}, {"uncorrected_energy_over_this_in_hse06_ev": 0.18, "unpaired_electrons": 1}], "unpaired_electrons_tried_in_either_method": [1], "starts": {"HSE06": 3, "r²SCAN": 10}, "largest_force_ev_per_angstrom": 0.037, "relaxed_positions_of_atoms_that_moved_over_0.15_angstrom": {"O47": [9.75, -0.04, 6.36], "O52": [7.58, 2.94, 4.18], "O64": [8.98, 3.47, 13.28], "O72": [7.78, 3.08, 6.46], "O82": [4.7, 4.0, 3.36], "O91": [10.55, 3.56, 3.88], "Y105": [7.94, 1.02, 5.47]}}, {"charge": "0", "unpaired_electrons": 0, "lowest_of_the_charges_tried_at_fermi_levels": "above 0.36 eV and below 4.00 eV", "formation_energy_in_r2scan_ev": -0.38, "bonds_of_the_added_Y": "O at 2.26, O at 2.26, O at 2.26, O at 2.27, O at 2.30, O at 2.58 Å", "unpaired_electrons_tried_in_either_method": [0], "starts": {"HSE06": 2, "r²SCAN": 9}, "largest_force_ev_per_angstrom": 0.025, "relaxed_positions_of_atoms_that_moved_over_0.15_angstrom": {"O47": [9.73, 0.01, 6.35], "O72": [7.88, 3.08, 6.53]}}, {"charge": "−1", "unpaired_electrons": 1, "carriers": "some trapped elsewhere in the film", "lowest_of_the_charges_tried_at_fermi_levels": "above 4.00 eV", "formation_energy_in_r2scan_ev": 2.93, "correction_included_in_hse06_ev": 0.11, "bonds_of_the_added_Y": "O at 2.25, O at 2.26, O at 2.26, O at 2.29, O at 2.30, O at 2.57 Å", "atoms_with_most_spin": [{"atom": "La5", "spin": 0.25, "from_the_added_atom_angstrom": 5.7, "bonds": "O at 2.31, O at 2.38, O at 2.39, O at 2.42, O at 2.64, O at 2.65 Å"}, {"atom": "La25", "spin": 0.21, "from_the_added_atom_angstrom": 4.3, "bonds": "O at 2.29, O at 2.30, O at 2.42, O at 2.47, O at 2.50 Å"}, {"atom": "La26", "spin": 0.14, "from_the_added_atom_angstrom": 3.7, "bonds": "O at 2.40, O at 2.40, O at 2.43, O at 2.44, O at 2.45, O at 2.47 Å"}], "unpaired_electrons_tried_in_either_method": [1], "starts": {"HSE06": 2, "r²SCAN": 10}, "largest_force_ev_per_angstrom": 0.016, "relaxed_positions_of_atoms_that_moved_over_0.15_angstrom": {"La25": [5.86, 1.04, 9.19], "La33": [5.27, 8.48, 8.95], "La35": [2.36, 10.81, 9.49], "La37": [2.79, 2.49, 10.23], "O44": [8.93, 0.34, 3.6], "O47": [9.69, 0.01, 6.36], "O48": [3.95, 12.38, 10.45], "O49": [3.85, 9.93, 7.82], "O50": [10.31, 9.42, 8.37], "O68": [2.6, 3.37, 12.27], "O72": [7.85, 3.05, 6.55], "O74": [2.22, 3.95, 8.53], "O95": [3.18, 7.12, 8.68], "O100": [6.32, 9.08, 5.99], "Y105": [7.88, 1.08, 5.45]}}]}